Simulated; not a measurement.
{"material": "amorphous SiO₂/largely crystalline HfO₂ with an oxide layer of 75% Ca and 25% Sc", "family": "dipole layers between amorphous silica and largely crystalline hafnia", "design": {"dopant": "Ca", "codopant": "Sc", "share": 25}, "added_cations_1e14_per_cm2": {"Ca": 5.44, "Sc": 1.81}, "method": "Learned potentials made this structure. NEP89 quenched the two films, and PET-MAD relaxed them, and then, with every mass set to 25 u, melted the middle of the stack at 5000 K, held it at 3200 K for 4.5 ps, cooled it to 1400 K in 9 ps and then to 100 K, and relaxed it. r²SCAN at 500 eV (PAW, Γ point, dipole correction) then relaxed it for up to 12 steps, towards 0.12 eV/Å. Atoms tagged 0 stayed where the potentials put them, and those tagged 2 moved as one body. The undoped stacks' and crystalline oxides' values were calculated beforehand in the DFT code, with the same PAW files. A threshold shift is the vacuum step of a blank, which is the same stack with a layer of HfO₂, less this stack's.", "check_against_measurements": "This method missed its check: for six elements, differences between mean shifts were 0.32 V off, where 0.25 was allowed and predicting no change gives 0.44. That supports a large change's direction, and not its size. The other quantities are unchecked. No measured shift was compared for Ca. Measured with Sc alone, in other stacks: −0.05 V for a whole film of its oxide, with fixed charge taken out (Adachi et al., ECS Transactions 11(4), 157, 2007).", "limits": "There is no silicon channel, gate metal or fixed charge, and the layer was put at the interface by hand. The potentials have no explicit long-range electrostatics. PET-MAD's energies favour large dipoles more than r²SCAN's do, so it probably exaggerates differences between layers. The slab's free faces can set its gap. The melt's height is fixed by an assumed volume for each oxide, which the added thickness mostly repeats.", "note": "This is one small glass. Its step scatters from glass to glass by 0.6 to 1.2 V, depending on the layer, so only the mean of many is a prediction. A state's shares are as the DFT code divides it among the atoms, and another division would give other shares.", "zero_of_the_shifts": "The blank only adds HfO₂ to HfO₂, which should shift nothing, yet its vacuum step lies 0.26 ± 0.05 V from that of the stack with no layer, for an unknown cause. So the zero of these shifts is unsure by about that much, and those from the blank were mostly more negative than the measured ones.", "threshold_shift_of_all_cells_V": {"mean": -0.64, "standard_error": 0.078, "cells": 128, "mean_from_the_stack_with_no_layer": -0.376}, "r2SCAN": {"vacuum_step_hafnia_less_silica_eV": -1.652, "slab_gap_eV": 4.211, "highest_filled_state_shares": {"O": 0.95, "Si": 0.02, "Hf": 0.01, "Sc": 0.01, "Ca": 0.0}, "lowest_empty_state_shares": {"O": 0.43, "Si": 0.01, "Hf": 0.54, "Sc": 0.0, "Ca": 0.03}, "threshold_shift_V": 0.362, "largest_force_left_eV_per_angstrom": 0.116, "dopants": {"Ca": {"effective_coordination_number": 4.86, "oxygen_bond_angstrom": 2.376, "share_of_its_oxygens_on_Si": 0.4, "share_of_its_oxygens_on_Hf": 0.73}, "Sc": {"effective_coordination_number": 4.83, "oxygen_bond_angstrom": 2.058, "share_of_its_oxygens_on_Si": 0.6, "share_of_its_oxygens_on_Hf": 0.7}}, "Si_O_Si_bridges": 40, "oxygens_on_one_Si": 16, "O_O_bonds": 0}, "structure_from_the_learned_potentials": {"cell_angstrom": [10.5, 10.5, 29.0], "elements": "O Si O Si O O O Si Si Si Si O O O O O O O Si O O O O O O O O Si Si O O O Si Si Si Si O O O O O Si O Si Si O O Si O O O Si Si Si O O Si O O O O O O O O O O Si Si O O Si O O O Hf Hf O O O O Hf Hf O O Hf O O O Hf Hf O Hf O O O O O O Hf Hf Hf O Hf Hf O O O O O O O O O Hf Hf Hf O O O O Hf Hf O O O Hf O O Hf O Hf Hf O Hf O O O O Hf O O O O Sc Ca Ca O Ca Ca Ca O Sc Ca O O O O O O O", "tags": "00011100100010000111001100100010110000110000111000011111110011111011111012211122112222122111112111222211121111111112222122222211112121212212222211111111111111111", "positions_angstrom": [[5.39, 8.342, 6.051], [2.246, 3.444, 6.135], [2.34, 6.485, 8.119], [3.742, 7.802, 11.282], [9.128, 5.136, 10.907], [4.497, 4.933, 16.873], [1.194, 2.421, 5.417], [0.856, 8.887, 6.633], [8.961, 4.076, 9.67], [4.861, 2.137, 6.749], [2.404, 6.354, 6.49], [0.125, 1.775, 7.742], [9.503, 9.473, 10.749], [1.341, 10.381, 6.196], [5.27, 7.155, 8.367], [6.27, 3.005, 6.761], [5.158, 4.375, 8.61], [3.104, 3.972, 10.112], [1.723, 1.406, 11.514], [6.379, 6.414, 15.111], [3.773, 2.955, 5.842], [7.704, 4.504, 8.645], [10.138, 7.016, 12.424], [10.468, 3.21, 14.858], [3.962, 6.274, 6.121], [1.108, 8.76, 8.231], [2.571, 8.064, 10.208], [6.443, 4.4, 7.614], [5.823, 9.786, 6.665], [7.312, 9.922, 6.076], [7.341, 0.335, 10.471], [1.628, 7.661, 5.895], [3.2, 5.61, 16.201], [7.882, 1.637, 11.276], [0.986, 2.712, 8.722], [5.941, 8.342, 9.222], [6.418, 5.698, 6.622], [5.719, 9.681, 8.293], [3.242, 1.164, 12.074], [3.186, 8.469, 12.64], [4.353, 1.982, 8.301], [0.433, 1.247, 6.239], [5.031, 0.62, 6.191], [8.786, 10.09, 6.628], [8.886, 9.91, 15.054], [5.135, 8.37, 10.647], [3.862, 6.176, 11.498], [1.553, 7.498, 9.132], [9.752, 8.802, 6.365], [9.444, 0.815, 5.777], [1.853, 4.984, 5.8], [2.958, 4.816, 11.486], [10.464, 6.052, 11.21], [5.179, 7.512, 15.208], [9.117, 1.118, 12.244], [0.968, 10.494, 12.092], [9.881, 10.184, 12.157], [5.199, 2.684, 10.758], [0.121, 3.906, 9.37], [8.699, 10.322, 8.244], [7.524, 8.317, 9.534], [2.072, 4.684, 15.517], [3.425, 3.96, 12.809], [0.291, 6.774, 9.799], [1.541, 1.683, 9.898], [2.088, 3.343, 7.734], [1.411, 5.36, 11.747], [8.294, 9.747, 9.699], [4.434, 3.186, 9.455], [8.487, 2.631, 10.18], [7.018, 2.34, 12.416], [5.295, 6.881, 6.765], [9.031, 8.02, 18.696], [7.842, 0.647, 23.579], [7.514, 9.397, 21.765], [5.209, 5.979, 19.323], [7.463, 7.949, 17.564], [1.08, 7.59, 19.909], [10.283, 0.652, 23.528], [4.986, 9.403, 21.569], [1.105, 2.071, 17.602], [5.008, 2.527, 12.8], [1.152, 4.147, 22.054], [2.592, 4.146, 23.581], [5.033, 7.651, 23.527], [8.988, 5.897, 23.154], [10.396, 6.453, 15.08], [7.842, 4.147, 23.583], [2.265, 2.397, 21.766], [0.106, 2.236, 19.309], [10.457, 9.334, 19.36], [6.382, 2.516, 17.298], [6.372, 4.423, 16.121], [6.167, 0.848, 19.928], [2.592, 0.646, 23.58], [6.863, 6.001, 17.912], [8.355, 4.478, 15.835], [1.02, 0.573, 20.01], [7.514, 2.398, 21.767], [3.737, 5.896, 23.155], [3.738, 9.395, 23.154], [6.402, 4.148, 22.055], [3.976, 7.801, 19.195], [1.639, 5.783, 19.169], [3.104, 8.607, 17.492], [2.264, 9.397, 21.766], [3.482, 4.929, 19.321], [6.402, 7.698, 19.86], [2.878, 9.568, 15.705], [1.001, 4.008, 19.968], [8.739, 2.981, 19.005], [6.19, 4.309, 19.929], [9.29, 0.457, 18.76], [8.272, 8.559, 15.778], [7.516, 1.438, 18.544], [1.151, 0.647, 22.055], [8.988, 2.397, 23.156], [10.283, 4.152, 23.524], [10.237, 2.404, 21.57], [5.905, 3.551, 14.455], [7.843, 7.647, 23.58], [1.152, 7.647, 22.052], [8.988, 9.397, 23.155], [2.592, 7.645, 23.578], [10.236, 9.406, 21.568], [10.236, 5.906, 21.569], [5.298, 9.442, 19.458], [4.971, 0.964, 13.984], [7.827, 0.592, 15.184], [10.35, 4.816, 16.061], [2.264, 5.896, 21.766], [1.442, 0.548, 16.355], [6.402, 7.647, 22.054], [4.005, 10.294, 18.218], [6.401, 0.646, 22.054], [0.034, 5.329, 18.009], [7.515, 5.896, 21.768], [10.283, 7.652, 23.525], [2.434, 6.559, 17.324], [3.737, 2.396, 23.156], [4.987, 2.403, 21.572], [5.032, 4.151, 23.527], [5.033, 0.648, 23.526], [4.986, 5.906, 21.57], [1.74, 3.093, 14.02], [8.526, 7.005, 14.018], [5.723, 0.056, 15.877], [1.026, 2.627, 12.274], [8.381, 2.565, 14.247], [8.611, 5.274, 19.437], [4.491, 2.794, 19.4], [6.79, 9.837, 17.99], [3.485, 10.231, 13.691], [1.579, 7.02, 13.687], [9.28, 9.39, 13.494], [1.283, 9.44, 17.823], [2.306, 1.37, 14.772], [5.271, 8.832, 14.329], [3.698, 6.708, 15.061], [10.296, 10.401, 15.623], [5.179, 8.065, 16.787]]}, "structure_after_r2SCAN": {"cell_angstrom": [10.5, 10.5, 29.0], "elements": "O Si O Si O O O Si Si Si Si O O O O O O O Si O O O O O O O O Si Si O O O Si Si Si Si O O O O O Si O Si Si O O Si O O O Si Si Si O O Si O O O O O O O O O O Si Si O O Si O O O Hf Hf O O O O Hf Hf O O Hf O O O Hf Hf O Hf O O O O O O Hf Hf Hf O Hf Hf O O O O O O O O O Hf Hf Hf O O O O Hf Hf O O O Hf O O Hf O Hf Hf O Hf O O O O Hf O O O O Sc Ca Ca O Ca Ca Ca O Sc Ca O O O O O O O", "tags": "00011100100010000111001100100010110000110000111000011111110011111011111012211122112222122111112111222211121111111112222122222211112121212212222211111111111111111", "positions_angstrom": [[5.39, 8.342, 6.051], [2.246, 3.444, 6.135], [2.34, 6.485, 8.119], [3.759, 7.807, 11.248], [9.146, 5.091, 10.919], [4.621, 5.019, 16.702], [1.194, 2.421, 5.417], [0.856, 8.887, 6.633], [8.965, 4.064, 9.649], [4.861, 2.137, 6.749], [2.404, 6.354, 6.49], [0.125, 1.775, 7.742], [9.581, 9.458, 10.673], [1.341, 10.381, 6.196], [5.27, 7.155, 8.367], [6.27, 3.005, 6.761], [5.158, 4.375, 8.61], [3.118, 3.942, 10.094], [1.815, 1.406, 11.446], [6.5, 6.486, 14.916], [3.773, 2.955, 5.842], [7.704, 4.504, 8.645], [10.189, 7.034, 12.347], [10.579, 3.317, 14.738], [3.962, 6.274, 6.121], [1.108, 8.76, 8.231], [2.556, 8.073, 10.212], [6.443, 4.4, 7.614], [5.823, 9.786, 6.665], [7.312, 9.922, 6.076], [7.377, 0.289, 10.482], [1.628, 7.661, 5.895], [3.338, 5.728, 16.033], [7.954, 1.619, 11.206], [0.986, 2.712, 8.722], [5.941, 8.342, 9.222], [6.418, 5.698, 6.622], [5.719, 9.681, 8.293], [3.346, 1.171, 11.956], [3.233, 8.481, 12.606], [4.353, 1.982, 8.301], [0.433, 1.247, 6.239], [5.031, 0.62, 6.191], [8.786, 10.09, 6.628], [9.019, 10.006, 14.931], [5.148, 8.395, 10.641], [3.899, 6.185, 11.415], [1.553, 7.498, 9.132], [9.752, 8.802, 6.365], [9.444, 0.815, 5.777], [1.853, 4.984, 5.8], [3.0, 4.827, 11.442], [10.493, 6.017, 11.177], [5.326, 7.606, 15.029], [9.238, 1.145, 12.122], [1.071, 10.491, 12.019], [9.984, 10.206, 12.051], [5.282, 2.724, 10.709], [0.121, 3.906, 9.37], [8.699, 10.322, 8.244], [7.529, 8.298, 9.53], [2.175, 4.836, 15.363], [3.521, 4.0, 12.754], [0.296, 6.732, 9.761], [1.581, 1.666, 9.843], [2.088, 3.343, 7.734], [1.45, 5.351, 11.725], [8.32, 9.716, 9.684], [4.45, 3.181, 9.438], [8.512, 2.586, 10.066], [7.131, 2.362, 12.342], [5.295, 6.881, 6.765], [9.238, 8.17, 18.502], [8.054, 0.808, 23.358], [7.726, 9.558, 21.544], [5.38, 6.132, 19.122], [7.631, 8.069, 17.44], [1.291, 7.755, 19.703], [10.495, 0.813, 23.307], [5.197, 9.565, 21.348], [1.297, 2.218, 17.386], [5.136, 2.596, 12.734], [1.364, 4.308, 21.833], [2.803, 4.307, 23.36], [5.244, 7.813, 23.306], [9.2, 6.058, 22.933], [10.443, 6.572, 14.991], [8.054, 4.308, 23.362], [2.477, 2.558, 21.545], [0.301, 2.374, 19.095], [10.662, 9.476, 19.166], [6.503, 2.658, 17.144], [6.508, 4.53, 15.97], [6.396, 1.002, 19.713], [2.804, 0.807, 23.359], [7.02, 6.12, 17.71], [8.484, 4.57, 15.723], [1.241, 0.73, 19.794], [7.726, 2.56, 21.546], [3.948, 6.058, 22.934], [3.949, 9.557, 22.933], [6.614, 4.31, 21.834], [4.167, 7.968, 19.029], [1.817, 5.923, 18.998], [3.287, 8.73, 17.315], [2.476, 9.558, 21.545], [3.674, 5.084, 19.138], [6.614, 7.866, 19.612], [3.027, 9.656, 15.526], [1.222, 4.126, 19.756], [8.93, 3.106, 18.746], [6.394, 4.474, 19.717], [9.504, 0.593, 18.567], [8.383, 8.669, 15.642], [7.72, 1.549, 18.294], [1.363, 0.808, 21.834], [9.2, 2.559, 22.935], [10.495, 4.314, 23.303], [10.449, 2.566, 21.349], [6.064, 3.655, 14.31], [8.055, 7.808, 23.359], [1.364, 7.809, 21.831], [9.199, 9.558, 22.934], [2.804, 7.807, 23.357], [10.448, 9.568, 21.348], [10.447, 6.067, 21.348], [5.49, 9.605, 19.247], [5.092, 1.038, 13.892], [7.978, 0.709, 15.067], [10.468, 4.926, 15.933], [2.476, 6.057, 21.545], [1.595, 0.648, 16.187], [6.613, 7.808, 21.833], [4.217, 10.44, 17.979], [6.613, 0.808, 21.833], [0.2, 5.472, 17.864], [7.726, 6.058, 21.547], [10.495, 7.814, 23.304], [2.608, 6.69, 17.165], [3.949, 2.558, 22.935], [5.199, 2.564, 21.351], [5.244, 4.312, 23.306], [5.245, 0.81, 23.305], [5.197, 6.067, 21.35], [1.845, 3.186, 13.908], [8.573, 7.092, 13.887], [5.868, 0.13, 15.729], [1.128, 2.638, 12.191], [8.51, 2.694, 14.122], [8.766, 5.373, 19.228], [4.716, 2.941, 19.15], [6.983, 9.976, 17.795], [3.625, 10.285, 13.563], [1.611, 7.132, 13.616], [9.39, 9.436, 13.395], [1.485, 9.578, 17.645], [2.456, 1.467, 14.623], [5.43, 8.917, 14.139], [3.842, 6.816, 14.901], [10.435, 10.496, 15.487], [5.35, 8.166, 16.608]]}, "run_times": ["melt and quench of 2 cells with the learned potential PET-MAD, 64 runs (161 atoms): 2,062 to 7,058 s each on 4 vCPUs (AMD EPYC, Intel Xeon).", "r²SCAN relaxation, 128 runs (161 atoms): 92 to 856 s each on 16 vCPUs (AMD EPYC, Intel Xeon).", "HSE06 single point, 4 runs (161 atoms): 427 to 442 s each on 16 vCPUs (AMD EPYC)."]}